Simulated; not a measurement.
{"material": "amorphous Y₂₉Hf₂₈Al₂₅La₁₈ oxide", "family": "amorphous high-κ oxides", "design": {"base": "Hf", "second": "La", "second_percent": 18, "third": "Al", "third_percent": 25, "fourth": "Y", "fourth_percent": 29, "nitrogen": 0}, "nominal_atomic_percent": {"Al": 9.47, "Hf": 10.61, "La": 6.82, "O": 62.12, "Y": 10.98}, "method": "One cell of this glass, which learned potentials quenched from the melt and DFT then relaxed. One cell's values scatter about the glass's. Springs kept the hot anions from pairing. So fast a quench leaves more disorder than a real glass has, and the composition may really crystallise or unmix. VASP then calculated the cells in r²SCAN+rVV10 at one k-point, without spin. A cell counts as relaxed if no force is over 0.15 eV/Å. A learned potential proposes how the ions follow a strain or a field, and directions in which it slides are pinned. That can leave one cell's modulus a fifth too high. The moduli are Voigt's averages, an upper bound. Neighbours are counted within 1.32 times the cation's usual distance to its three nearest anions, and their means are over the cations. The mean bond length averages each kind of bond's median. The formation energy is from the elements' crystals and molecules, whose runs had their own cutoff and k-meshes, with no correction. The electrons' responses are plain r²SCAN's. The spectrum is of independent electrons on a finer mesh, with the empty bands raised by HSE06's shift. Tauc's line is fitted where α is 30,000 to 200,000 per cm, and no gap is given where it ends well below the cells' lowest transitions. The index is at 633 nm, from ε∞ in a finite field, with that spectrum's dispersion.", "check_against_measurements": {"summary": "Against measurements on dense films and bulk glasses of oxides and oxynitrides, this method's mean error, and its root-mean-square error in a change, were: density 1% low and 5% (45 cases); Young's modulus 18% low and 21% (29 cases); index 1% high and 3% (34 cases); dielectric constant κ 3% low and 37% (76 cases); Tauc gap 13% low and 23% (31 cases, and 1 with no value). Over amorphous materials of all sorts, they were 1% high and 2% for 50 bond lengths, and 1% high and 13% for 53 coordination numbers. No formation energy or thermal conductivity was compared.", "properties": {"density": {"bar": "met", "least_change_taken_as_resolved": "12%"}, "Young's modulus": {"bar": "missed, with an error in a change of 21% (23% among films), against a bar of 11% and 64% for predicting no change", "least_change_taken_as_resolved": "26%"}, "refractive index": {"bar": "missed, with an error in a change of 4.1% among films, against a bar of 3.5% and 19% for predicting no change", "least_change_taken_as_resolved": "7%"}, "dielectric constant κ": {"bar": "missed, with an error in a change of 37% (45% among films), against a bar of 15% and 90% for predicting no change", "least_change_taken_as_resolved": "57%"}, "Tauc gap": {"bar": "missed, with an error in a change of 23%, against a bar of 9% and 39% for predicting no change", "least_change_taken_as_resolved": "26%"}, "mean bond length": {"bar": "missed, with an error in a change of 2.7% among films, against a bar of 2% and 22% for predicting no change", "least_change_taken_as_resolved": "4%"}, "mean coordination number": {"bar": "missed, with an error in a change of 13% (15% among films), against a bar of 10% and 69% for predicting no change", "least_change_taken_as_resolved": "17%"}}}, "atoms_in_the_cell": {"Al": 10, "Hf": 11, "La": 7, "O": 64, "Y": 11}, "density_g_per_cm3": 6.092, "youngs_modulus_gpa": 88.78, "mean_coordination": 5.769, "mean_bond_length_angstrom": 2.183, "formation_energy_ev_per_atom": -3.648, "static_dielectric_constant": 19.706, "refractive_index": 1.941, "tauc_gap_ev": 5.569, "bulk_modulus_gpa": 88.221, "shear_modulus_gpa": 33.319, "electronic_dielectric_constant": 3.67, "hse06_gap_between_levels_at_gamma_ev": 5.295, "failures": [], "structure_from_the_learned_potential": {"cubic_cell_side_angstrom": 11.244, "positions_angstrom": {"Al": [[1.825, 0.647, 2.707], [4.766, 7.734, 0.014], [5.554, 3.425, 9.198], [1.049, 10.172, 6.991], [1.869, 2.407, 9.16], [2.853, 8.263, 5.891], [6.447, 2.527, 3.056], [6.717, 10.176, 7.149], [5.97, 8.059, 5.395], [9.163, 9.135, 1.22]], "Hf": [[4.663, 0.029, 4.528], [10.924, 7.013, 0.668], [7.75, 11.095, 2.793], [2.05, 7.85, 9.171], [11.166, 4.99, 9.468], [8.089, 6.831, 10.439], [3.246, 3.433, 3.49], [7.6, 10.616, 9.905], [0.869, 3.516, 1.123], [6.41, 5.333, 4.682], [0.678, 4.97, 6.372]], "La": [[9.591, 7.979, 7.651], [4.01, 10.932, 8.721], [3.932, 4.59, 6.809], [0.232, 10.934, 10.343], [8.394, 2.8, 10.925], [9.856, 2.83, 4.228], [4.455, 1.201, 0.604]], "O": [[11.124, 7.196, 2.626], [6.179, 4.001, 6.133], [0.775, 0.924, 4.079], [3.589, 1.785, 4.76], [0.485, 9.082, 8.281], [7.118, 4.153, 3.116], [6.033, 10.242, 3.352], [2.409, 0.042, 7.129], [2.02, 3.404, 7.689], [3.35, 10.986, 2.977], [10.147, 6.707, 9.918], [2.951, 1.374, 10.093], [5.429, 3.207, 10.938], [1.121, 11.083, 1.338], [4.902, 2.891, 2.313], [8.546, 2.595, 6.268], [1.48, 9.316, 5.504], [5.107, 5.065, 8.722], [7.248, 8.831, 6.245], [3.306, 8.437, 7.604], [9.167, 0.714, 9.961], [1.477, 7.328, 11.147], [6.271, 1.382, 4.357], [9.102, 9.443, 2.963], [8.832, 7.407, 1.071], [9.09, 0.62, 4.036], [10.908, 5.014, 0.37], [4.322, 9.23, 0.811], [7.999, 10.38, 0.804], [7.631, 5.031, 0.004], [4.456, 4.937, 4.03], [1.395, 6.004, 8.431], [6.531, 7.307, 3.893], [1.253, 3.551, 10.364], [6.338, 7.67, 10.553], [10.011, 8.422, 5.443], [2.315, 2.195, 1.993], [7.83, 0.116, 7.778], [10.908, 11.205, 6.52], [10.775, 9.112, 0.535], [4.876, 6.635, 1.368], [2.261, 6.553, 5.771], [10.495, 2.747, 1.844], [0.52, 1.344, 8.753], [8.279, 5.657, 5.346], [8.646, 8.907, 9.705], [4.731, 2.401, 7.995], [5.444, 6.612, 6.236], [11.078, 3.072, 6.198], [10.33, 5.557, 7.492], [2.277, 9.726, 10.121], [10.994, 5.497, 4.702], [4.406, 8.92, 5.058], [5.913, 0.372, 10.34], [2.01, 4.684, 2.292], [5.409, 11.135, 6.451], [7.24, 3.036, 8.772], [7.731, 6.49, 8.45], [6.059, 9.548, 8.632], [7.315, 1.613, 1.833], [3.853, 7.316, 9.868], [2.063, 3.948, 5.04], [9.805, 3.563, 9.109], [2.682, 8.032, 2.905]], "Y": [[4.784, 8.372, 2.792], [6.504, 1.904, 6.726], [5.533, 7.255, 8.421], [1.625, 1.772, 6.037], [2.114, 9.154, 1.124], [1.61, 6.336, 3.649], [8.299, 4.567, 7.387], [9.774, 1.513, 7.781], [9.334, 7.099, 4.0], [10.667, 10.316, 4.5], [5.808, 4.76, 1.191]]}}, "structure_relaxed_by_dft": {"cubic_cell_side_angstrom": 11.239, "positions_angstrom": {"Al": [[1.831, 0.651, 2.705], [4.771, 7.754, 0.011], [5.511, 3.423, 9.194], [1.042, 10.159, 6.977], [1.884, 2.404, 9.158], [2.857, 8.258, 5.888], [6.448, 2.52, 3.056], [6.722, 10.171, 7.153], [5.966, 8.053, 5.39], [9.158, 9.133, 1.217]], "Hf": [[4.663, 0.027, 4.532], [10.916, 7.007, 0.662], [7.749, 11.093, 2.784], [2.046, 7.848, 9.167], [11.158, 4.964, 9.47], [8.085, 6.823, 10.439], [3.249, 3.429, 3.483], [7.6, 10.597, 9.897], [0.886, 3.519, 1.126], [6.414, 5.335, 4.679], [0.679, 4.965, 6.374]], "La": [[9.587, 7.942, 7.633], [4.0, 10.915, 8.709], [3.93, 4.584, 6.784], [0.218, 10.933, 10.345], [8.296, 2.77, 10.889], [9.834, 2.867, 4.23], [4.462, 1.178, 0.627]], "O": [[11.126, 7.187, 2.623], [6.179, 4.002, 6.129], [0.799, 0.923, 4.087], [3.605, 1.796, 4.775], [0.477, 9.072, 8.268], [7.136, 4.135, 3.134], [6.033, 10.24, 3.346], [2.41, 0.03, 7.114], [2.003, 3.421, 7.693], [3.373, 11.006, 2.957], [10.128, 6.676, 9.922], [2.973, 1.377, 10.099], [5.442, 3.212, 10.94], [1.109, 11.069, 1.357], [4.903, 2.884, 2.319], [8.53, 2.597, 6.274], [1.48, 9.298, 5.495], [5.085, 5.067, 8.714], [7.235, 8.805, 6.27], [3.304, 8.441, 7.601], [9.163, 0.714, 9.956], [1.474, 7.329, 11.133], [6.272, 1.372, 4.35], [9.091, 9.443, 2.958], [8.83, 7.406, 1.075], [9.089, 0.637, 4.016], [10.928, 5.008, 0.372], [4.322, 9.249, 0.807], [7.993, 10.371, 0.793], [7.621, 5.035, 0.022], [4.468, 4.936, 4.017], [1.376, 6.016, 8.433], [6.533, 7.303, 3.889], [1.249, 3.532, 10.36], [6.341, 7.681, 10.551], [10.004, 8.427, 5.429], [2.325, 2.192, 1.986], [7.841, 0.111, 7.774], [10.909, 11.204, 6.506], [10.769, 9.105, 0.528], [4.87, 6.649, 1.362], [2.271, 6.544, 5.779], [10.53, 2.755, 1.893], [0.54, 1.337, 8.746], [8.284, 5.665, 5.355], [8.656, 8.893, 9.688], [4.697, 2.394, 7.989], [5.441, 6.604, 6.228], [11.069, 3.064, 6.203], [10.32, 5.533, 7.493], [2.262, 9.729, 10.114], [10.985, 5.479, 4.698], [4.403, 8.913, 5.056], [5.952, 0.409, 10.341], [2.027, 4.682, 2.297], [5.41, 11.119, 6.452], [7.195, 3.042, 8.753], [7.72, 6.481, 8.451], [6.061, 9.557, 8.644], [7.295, 1.607, 1.816], [3.857, 7.343, 9.863], [2.06, 3.944, 5.034], [9.778, 3.554, 9.11], [2.682, 8.03, 2.909]], "Y": [[4.782, 8.379, 2.785], [6.489, 1.905, 6.725], [5.538, 7.253, 8.414], [1.627, 1.771, 6.029], [2.105, 9.147, 1.123], [1.614, 6.33, 3.654], [8.277, 4.565, 7.387], [9.786, 1.522, 7.769], [9.328, 7.098, 3.983], [10.663, 10.324, 4.482], [5.794, 4.769, 1.202]]}}, "run_times": ["melt and quench on the learned potential PET-MAD-S 1.6 (with VASP's single points, to correct its pressure), 6 runs (98 to 103 atoms): 4,267 to 8,634 s each on 4 vCPUs (AMD EPYC, Intel Xeon).", "r²SCAN+rVV10 relaxation in VASP, 6 runs (98 to 103 atoms): 429 to 905 s each on 16 vCPUs (AMD EPYC, Intel Xeon).", "r²SCAN response to a field in VASP, 4 runs (100 to 103 atoms): 1,970 to 4,551 s each on 16 vCPUs (AMD EPYC).", "r²SCAN+rVV10 force constants in VASP, 4 runs (100 to 103 atoms): 602 to 864 s each on 16 vCPUs (AMD EPYC, Intel Xeon).", "r²SCAN+rVV10 elastic constants in VASP, 6 runs (98 to 103 atoms): 1,071 to 2,420 s each on 16 vCPUs (AMD EPYC).", "HSE06 levels in VASP, 4 runs (100 to 103 atoms): 289 to 474 s each on 16 vCPUs (AMD EPYC, Intel Xeon).", "r²SCAN optical spectrum in VASP, 4 runs (100 to 103 atoms): 626 to 836 s each on 16 vCPUs (AMD EPYC, Intel Xeon).", "r²SCAN response to a field in VASP (again, by damped steps, as the Born charges had missed their sum rule) (100 atoms): 3,722 s on 16 vCPUs (AMD EPYC)."]}